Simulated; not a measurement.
{"material": "amorphous Sr₀.₆Zn₀.₄O₁ on monolayer MoSe₂", "family": "amorphous insulators on monolayer channels", "design": {"channel": "MoSe2", "host": "Sr", "guest": "Zn", "share": 0.4, "nitrogen": 0}, "what": "band alignment of amorphous Sr₀.₆Zn₀.₄O₁ and monolayer MoSe₂, as the mean of 16 stacks", "method": "A stack is periodic, with one perfect trigonal prismatic sheet of 12 formula units between the two faces of a film of the insulator. The film was melted and quenched alone by the learned potential PET-MAD, with every mass set to 25 u, and four hydrogens on each face, which extra anions balance (two H₂O in an oxide). Restraints kept it within 21 Å, the anions apart, and each hydrogen on an anion near its face. That potential, with D3's dispersion, laid the sheet on the film and set the stack's height. Then r²SCAN+rVV10 relaxed its atoms for up to about eight steps at Γ, and r²SCAN at one other k-point lined up the sheet and the film's middle by the potentials at their atoms. The insulator's edges are medians over 6 cells of the glass alone, which PET-MAD quenched and r²SCAN relaxed. They are from PBE0 with 1/ε∞ of exact exchange, in one snapshot of PET-MAD's zero-point and 300 K vibrations. The sheet is cut from the 2H crystal, as r²SCAN+rVV10 relaxes that. Its edges are the free sheet's in HSE06, each moved as spin–orbit coupling moves r²SCAN's. The code is our DFT code, but for the crystal, the spin–orbit shifts and the glass's ε∞, which are VASP's. The optical permittivity is from r²SCAN in VASP.", "check_against_measurements": {"summary": "This method failed its check, against 20 barriers for holes by photoemission on MoS₂ and WS₂ of one or more layers. A change of insulator was 1.31 eV off (root mean square), where 0.5 was allowed and predicting no change gives 1.28. The values were 1.0 eV off, and the worst, one each of TiO₂ and ZnO, 2.5 eV. Three changes of channel on silica were 0.95 eV off, against 0.57. Six conduction edges by internal photoemission were from 0.4 eV too low to 1.4 eV too high. These figures are from before hydrogen was tethered to the anions in the melt. The channel's gap, which the barrier for electrons subtracts, is unchecked, as are the density, the permittivity and the bonds.", "properties": {}}, "caveats": ["The barriers rest on the dipoles of the film's faces, which the potential and the assumed amount of hydrogen set, and the standard errors leave that out. The potential feels no long-range field, and nothing keeps a film unpolarised. So a stack's barriers are for the film's middle, between faces whose own can differ by 2 eV. An insulator that is grown on a sheet may meet it quite differently, and its screening of the sheet's gap isn't included.", "A stack has a gap if r²SCAN gives it over 0.3 eV at its one k-point. The others are averaged in, and the mean is unsound if they are the majority.", "By our own rule, a cell is partly crystallised if its cations' strongest Bragg peak is over half a perfect crystal's. Glassy ones have 0.15 to 0.4 of it, and some lie between.", "The hybrid's gaps of these glasses can miss those of real films by about 2 eV either way. Silica's is 9.9 eV against a measured 8.9 (Afanas'ev and Stesmans, 2000).", "The quick quench leaves defects in some films, such as molecules of water, or silicon with under four anions."], "percent_of_stacks_with_a_gap": 25.0, "channel_gap_ev": 1.799, "values": {"electron_barrier_ev": null, "hole_barrier_ev": null, "insulator_gap_ev": 4.112, "density_g_cm3": 4.714, "optical_permittivity": 3.504}, "standard_errors_of_sampling": {"electron_barrier_ev": 0.098, "hole_barrier_ev": 0.11, "insulator_gap_ev": 0.106, "density_g_cm3": 0.022, "optical_permittivity": 0.019}, "standard_deviation_between_stacks_ev": 0.341, "with_the_glass_edges_from": {"r2scan": {"electron_barrier_ev": null, "hole_barrier_ev": null}, "hse06": {"electron_barrier_ev": null, "hole_barrier_ev": null}, "dielectric_dependent_pbe0_at_rest": {"electron_barrier_ev": null, "hole_barrier_ev": null}}, "partly_crystallised_but_counted_with_the_rest": {"stacks": "0 of 16", "cells_of_the_glass": "0 of 6"}, "estimate_for_four_sheets": {"how": "No such stack was calculated. Four free sheets' edges are placed by the potentials at their outermost sheet's atoms, in the monolayer's line-up. They are from a 6×6 k-mesh, which can widen the gap by about 0.1 eV.", "electron_barrier_ev": null, "hole_barrier_ev": null, "channel_gap_ev": 1.539}, "definitions": "The barrier for holes is the channel's valence edge less the insulator's, and that for electrons is the insulator's conduction edge less the channel's. By our own rule, the glass's valence edge passes over one filled level for every 20 anions, which in oxides usually puts it 0.2 to 0.7 eV under the highest, and with nitrogen can put it further. Its conduction edge passes over up to as many empty levels that are spread over fewer than ten atoms.", "notes_on_the_results": {"why_null": "Most of this design's stacks have no gap, so charge can cross their interfaces and pin the line-up. The mean barriers are left null, as are those of each stack with no gap."}, "run_times": ["r²SCAN and HSE06 on the channel in our DFT code, 2 runs (3 to 12 atoms): 10 to 58 s each on 16 vCPUs (AMD EPYC).", "melt, quench and vibrations of the glass with PET-MAD, 6 runs (114 atoms): 1,550 to 1,658 s each on 4 vCPUs (AMD EPYC).", "r²SCAN relaxation of the glass in our DFT code, 6 runs (114 atoms): 339 to 932 s each on 16 vCPUs (AMD EPYC).", "levels of the glass in our DFT code, once with HSE06 and twice with dielectric-dependent PBE0, 6 runs (114 atoms): 404 to 827 s each on 16 vCPUs (AMD EPYC, Intel Xeon).", "melt and quench of the film with PET-MAD, 16 runs (146 atoms): 1,194 to 2,770 s each on 4 vCPUs (AMD EPYC, Intel Xeon).", "relaxation of the sheet on the film with PET-MAD and D3, 16 runs (182 atoms): 185 to 622 s each on 4 vCPUs (AMD EPYC, Intel Xeon).", "r²SCAN+rVV10 relaxation of the stack in our DFT code, 16 runs (182 atoms): 108 to 421 s each on 16 vCPUs (AMD EPYC, Intel Xeon)."]}